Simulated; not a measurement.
{"formula": "K2AgSb", "space_group": "Cmcm", "property": "electronic permittivity and Born charges", "method": {"name": "HSE06 perturbation theory, with the ions held, on the structure from r²SCAN+rVV10", "program": "dft", "known_error": "In our tests of HSE06 on 19 crystals without moments, the electronic permittivity was typically 2% from the measured one, and at worst 35% too low."}, "notes": ["The indices and the reflectance, at normal incidence, hold well below the gap and above the vibrations, and the polarisability is by Clausius and Mossotti's relation. A single permittivity is a mean over directions, and the single index and the reflectance follow from the mean electronic permittivity. The principal indices are listed lowest first, and the birefringence is their spread.", "Tensors have x along a and y in the plane of a and b, and a Born tensor is that of the atom at its site's listed position, with a row for each direction of the field.", "The structure's stability wasn't tested in HSE06.", "The values leave out spin–orbit coupling.", "The remaining notes are on the crystal's structure and ground state.", "The gap in r²SCAN+rVV10 is typically 20 to 30% too narrow, by our tests."], "caution": "Some of these results are doubtful; see the notes after them.", "structure": {"cell": {"a": 10.384, "b": 8.283, "c": 6.199}, "sites": [["K", "8g", 0.1719, 0.3526, 0.25], ["Ag", "4a", 0, 0, 0], ["Sb", "4c", 0, 0.7338, 0.25]], "relaxed_in": "r²SCAN+rVV10", "starting_structure": "a measured one from the Crystallography Open Database"}, "values": {"electronic_permittivity": 6.35, "refractive_index": 2.52, "principal_refractive_indices": [2.21, 2.643, 2.681], "birefringence": 0.472, "reflectance_below_the_gap": 0.187, "electronic_polarisability_Å3_per_formula_unit": 20.4, "electronic_permittivity_tensor": [[4.88, 0, 0], [0, 6.99, 0], [0, 0, 7.19]], "born_charges_e": [{"site": "K", "mean": 1.08, "tensor": [[1.12, 0.04, 0], [0.2, 1.11, 0], [0, 0, 0.99]]}, {"site": "Ag", "mean": 0.16, "tensor": [[-0.55, 0, 0], [0, 0.56, -0.63], [0, -1.13, 0.45]]}, {"site": "Sb", "mean": -2.31, "tensor": [[-1.7, 0, 0], [0, -2.78, 0], [0, 0, -2.44]]}]}, "ground_state": {"method": "r²SCAN+rVV10", "program": "dft", "energy_above_hull_meV_per_atom": 0, "magnetic_order": "none"}, "notes_on_the_results": {"notes": ["Where the gap without exact exchange is narrow or closed, as it is here, HSE06's electronic permittivity can be far off.", "The remaining notes are on the crystal's structure and ground state.", "The crystal's relaxation began in space group C222_1 with 8 atoms in the primitive cell, and ended within 0.03 Å of the higher symmetry of space group Cmcm."]}, "run_times": {"this_property": ["HSE06 single point (8 atoms, 3×3×3 k-mesh): 12 s on 16 vCPUs (AMD EPYC).", "HSE06 DFPT permittivity and Born charges with their ground state (8 atoms, 3×3×3 k-mesh, 6×6×6 k-mesh for the field's response in a reduced basis, 8×8×8 k-mesh for the sum of the electric susceptibility, 2×2×2 k-mesh for the exact exchange in that response): 25 min on 16 vCPUs (AMD EPYC).", "Together these used 6.7 vCPU-hours."]}}